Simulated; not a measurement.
{"formula": "LaAu2GaAl", "space_group": "P4/nmm", "property": "optical response and colour of a metal", "method": {"name": "r²SCAN", "program": "dft", "known_error": "In our tests on 21 metals, its reflectance near 633 nm missed the measured one by 4 percentage points in the median, but by 19 to 28 in copper, TiN and AuAl₂, and in an earlier test by 38 in VN."}, "notes": ["The spectrum is that of independent particles, without local fields or spin–orbit coupling. The free electrons' damping isn't calculated, but taken as 0.1 eV. The transitions between bands are smeared by 0.1 eV, and their lifetimes, which would smooth peaks and dips, are left out.", "A reflectance is a flat surface's at normal incidence, and the colour is that of its mirror reflection in daylight. They and ε are means over polarisations. The film is free-standing and has that mean ε, and the sunlight is AM1.5G. The sphere is far smaller than the wavelength, and a value for a range is a mean over photon energy. The dip is the lowest clear local minimum from 390 to 750 nm, and its place is only rough.", "r²SCAN puts the filled d bands of Au too high, so any transitions from them begin too low, in a true metal by some tenths of an eV. r²SCAN misplaces the f levels of La, so the transitions from or to them are unreliable.", "The lowest plasmon is taken as the first energy at which ε₁ rises through zero with an ε₂ under 2, or under 5 if that zero is sharp. The strongest peak of energy loss can lie far higher. Over 8 eV ε₁ often grazes zero, so the plasmon can be many eV wide, and another zero could have counted. Its energy hasn't been tested against measurement."], "structure": {"origin_choice": 2, "cell": {"a": 4.432, "c": 10.596}, "sites": [["La", "2c", 0.25, 0.25, 0.2453], ["Au", "2a", 0.75, 0.25, 0], ["Au", "2c", 0.25, 0.25, 0.6261], ["Ga", "2c", 0.25, 0.25, 0.8666], ["Al", "2b", 0.75, 0.25, 0.5]], "relaxed_in": "r²SCAN", "starting_structure": "a calculated one from the Open Quantum Materials Database"}, "values": {"unscreened_plasma_energy_of_free_electrons_eV": 5.05, "least_unscreened_plasma_energy_over_polarisations_eV": 4.59, "polarisation_of_plasmon_and_onset": "across c", "lowest_plasmon_eV": 11.91, "interband_onset_eV": null, "reflectance_percent": {"450 nm": 49, "550 nm": 53, "633 nm": 52, "650 nm": 52}, "permittivity_at_633_nm": {"ε1": -1.9, "ε2": 15}, "dip_in_reflectance": {"wavelength_nm": 600, "reflectance_percent": 50}, "interband_ε2": {"0.5 eV": 57, "0.75 eV": 31, "1 eV": 25, "1.25 eV": 21, "1.5 eV": 17, "2 eV": 14, "3 eV": 8.1, "5 eV": 8.5}, "plasmonic_quality_−ε1/ε2_at_633_nm": 0.13, "colour_CIELAB": {"L*": 78, "a*": -4, "b*": 3, "C*": 5}, "sunlight_absorbed_by_an_opaque_piece_percent": 39, "daylight_through_a_10_nm_film_percent": 28, "width_of_hyperbolic_range_eV": 0.0, "absorption_of_a_small_sphere_in_water_um2_per_um3": {"400 to 700 nm": 22, "700 to 1350 nm": 6.5}, "mean_interband_ε2_from_800_to_2500_nm": 28}, "ground_state": {"method": "r²SCAN", "program": "dft", "energy_above_hull_meV_per_atom": 0, "magnetic_order": "none"}, "notes_on_the_results": {"notes": ["The free electrons' plasma energy is 5.05 eV (5.3 across c and 4.6 along c). The plasmon is given for light polarised across c, where the crystal conducts best. That polarisation's ε₁ first rises through zero at 3.13 eV, but with an ε₂ of 7.8 that is too damped to count as a plasmon. The lowest zero that is sharp, or has little loss, is the plasmon at 11.91 eV.", "Up to 8 eV, the mean ε₂ of the transitions between bands has a local peak of 10 at 4.5 eV. For light polarised across c, the ε₂ of the transitions between bands is already over 1 at 0.3 eV, the lowest energy that is looked at, so no onset is given. A clear window, in which it stays under 1 just above the plasmon, is looked for only where the plasmon lies under 5 eV.", "The absorption of a small sphere of it in water has no strong, clear peak between 0.5 and 5 eV, but rises to 63 μm² per μm³ by 5 eV. The sphere's plasmon needs ε₁ near −3.5 and a small ε₂.", "From 4.42 eV to 4.90 eV, ε₁ is negative for one polarisation and positive for another. But to count as hyperbolic it has to be larger in size than ε₂ in both, and no such range is 0.05 eV wide. Within that stretch it comes nearest at 4.60 eV, where ε is −1.9 + 11i across c and 1.5 + 8.6i along c."]}, "run_times": {"this_property": ["r²SCAN single point with independent-particle optics (10 atoms, 294 k-points, 147-point k-mesh for the optics, 152 bands, k·p interpolation between the k-points): 94 s on 4 vCPUs (AMD EPYC)."]}}